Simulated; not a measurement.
{"fragment": "Mo((CH3)3CN)2", "formula": "MoC8H18N2", "face": "Mo₃Si(110)", "about": "Part of a network of reactions for the thermal atomic layer deposition of Mo3Si on itself. The slab was cut from the crystal at rev-vdW-DF2's lattice (a = 4.891 Å), and is 6.7 Å thick, with its lowest 44% of atoms held and Si outermost. In rev-vdW-DF2 it had the lowest surface energy of 15 endings of 5 low-index faces that aren't polar, each in its smallest cell, at chemical potentials midway between those of the film's equilibria with its two neighbouring solids. In rev-vdW-DF2's tests of this slab with Cl, CO and an adatom, a finer k-mesh than the energies' moved an energy of adsorption by up to 0.008 eV (0.5%), a wider cell (where the site was the same) by 0.005 eV (0.3%), and more held layers by 0.05 eV (3.1%), where the percentages are of those energies' mean size.", "method": "Plane-wave PAW DFT. rev-vdW-DF2 made the structures and vibrations, from starts that learned potentials proposed, and r²SCAN+rVV10, optB88-vdW and RPBE are single points on those structures. optB88-vdW is close kin to rev-vdW-DF2, so their agreement shows little, and RPBE has no dispersion, so it binds large fragments too weakly. A star marks what is adsorbed. Each fragment is alone in its cell on a clean face, where a film that grows is crowded and rough. Energies are electronic, with no zero-point energy unless they say so. The slab is Mo72Si36, with its lowest 48 atoms held, in a cell of 2.03 nm² by 25 Å, with a dipole correction. Its k-mesh is 2×2 shifted for structures and 2×2 shifted for energies, which are extrapolated from a Gaussian smearing of 0.2 eV. Each energy had a search for lower electronic states. rev-vdW-DF2's also tested for a magnet, and the other methods have spin only where it found one. Free molecules and solids were relaxed in rev-vdW-DF2 too, in cells and meshes of their own, and each method has one cutoff for them and the slab. Atoms count as bonded within 1.22 times the sum of their covalent radii plus 0.1 Å, and hollows of different stacking aren't told apart. Wavenumbers are with the slab held still, so by the reduced mass the stretch of a bond to one of its atoms is too low, by up to about half where that atom is much the lighter.", "search": "The learned potential PET-MAD relaxed 112 starts, which were made by docking it at random sites. It then tried 96 changes to the lowest. Another learned potential relaxed 144 more starts. DFT relaxed 4 of the proposed structures.", "known_errors": ["Against 9 binding energies of H, O and small molecules on Ru, Rh and Ir, derived from measurements, the mean absolute error was 0.33 eV (29% of the mean size) in rev-vdW-DF2, 0.49 (43%) in r²SCAN+rVV10, 0.33 (29%) in optB88-vdW and 0.29 (25%) in RPBE. In rev-vdW-DF2, all of them were too strong. RPBE's error is mostly that of NH₃ and two alkanes, which it binds too weakly or not at all. In rev-vdW-DF2, 7 differences between them of over 0.2 eV (0.61 on average) were 25% off, and 100% had the right sign. So rev-vdW-DF2 missed our pass mark (0.2 eV and 25%, with differences under 50% off and 85% right in sign). Trends between faces are barely tested. No measured case had a halogen, a precursor or a large ligand, or was on Mo or a compound.", "In all 26 whole reactions that were checked against tabulated enthalpies (of metal halides, carbonyls and RuO₄), all four methods put the way from the gaseous precursor to the film too far uphill, by a mean 1.6 to 1.9 eV a molecule (47% to 57% of the mean size). Their spread doesn't show this error, and how it's shared among the steps is unknown.", "A random 75 early fragments were searched again, about three times as hard and from another seed. In rev-vdW-DF2 that found a state over 0.1 eV lower (3% of a mean formation energy) in 6 of them, by at most 0.8 eV. The larger ones among them had had about 50 to 65 starts on PET-MAD, where later ones have 112."], "formation_energy_eV": {"reaction": "Mo(solid) + 8 CH4(g) + 2 NH3(g) → Mo((CH3)3CN)2* + 10 H2(g)", "rev-vdW-DF2": 4.13, "r²SCAN+rVV10": 4.89, "optB88-vdW": 3.86, "RPBE": 7.31, "range": "3.45 eV, 68% of their mean size (1.03 eV without RPBE)", "signs": "agree"}, "in_rev-vdW-DF2": {"bonded": "Mo to 3 Mo and 3 Si; N to 1 Si (×2)", "bonds_to_the_slab_Å": {"Mo1–Mo(s)": [2.53, 3.02, 3.03], "Mo1–Si(s)": [2.6, 2.81, 2.83], "N15–Si(s)": [1.81], "N29–Si(s)": [1.81]}, "own_bonds_Å": {"C2–C6": 1.53, "C6–C7": 1.54, "C6–C11": 1.53, "Mo1–N15": 1.94, "C6–N15": 1.48, "C16–C20": 1.54, "C20–C21": 1.53, "C20–C25": 1.54, "Mo1–N29": 1.95, "C20–N29": 1.49}, "bader_charge_e": -1.16, "bader_charges_e": {"Mo1": 0.98, "C2": 0.02, "C6": 0.36, "C7": 0.02, "C11": 0.02, "N15": -1.45, "C16": 0.02, "C20": 0.36, "C21": 0.01, "C25": 0.03, "N29": -1.46}, "work_function_eV": {"clean": 4.7, "with_it": 4.08}, "d_band_centre_of_the_bonded_atoms_when_clean_eV": -0.36, "largest_move_of_a_slab_atom_Å": 0.19, "poses_and_their_eV_above_it_on_the_structures_mesh": [["Mo to 3 Mo and 3 Si; N to 1 Si (×2)", 0.0], ["Mo to 3 Mo and 2 Si; N to 1 Mo and 1 Si", 0.13], ["Mo to 3 Mo and 2 Si; N to 1 Si; N to 1 Mo and 1 Si", 0.32], ["Mo to 3 Mo and 3 Si; N to 1 Mo and 1 Si; N to 1 Si", 0.42]], "structure_Å": "Mo1 0.00 0.00 1.08; C2 1.39 -3.66 2.87; H3 2.35 -3.37 2.42; H4 1.59 -4.11 3.86; H5 0.93 -4.43 2.23; C6 0.47 -2.44 3.03; C7 -0.87 -2.88 3.63; H8 -0.72 -3.34 4.62; H9 -1.36 -3.62 2.97; H10 -1.55 -2.02 3.74; C11 1.15 -1.41 3.94; H12 1.36 -1.84 4.93; H13 2.10 -1.07 3.50; H14 0.50 -0.53 4.09; N15 0.22 -1.82 1.71; C16 0.41 2.54 3.50; H17 0.94 1.59 3.63; H18 0.40 3.07 4.47; H19 0.98 3.15 2.78; C20 -1.02 2.33 2.98; C21 -1.70 3.69 2.79; H22 -1.16 4.30 2.05; H23 -1.71 4.24 3.74; H24 -2.74 3.57 2.45; C25 -1.85 1.50 3.98; H26 -1.38 0.52 4.16; H27 -1.94 2.03 4.94; H28 -2.86 1.32 3.58; N29 -0.96 1.58 1.70; Mo(s) 0.22 1.38 -1.59; Mo(s) 1.05 -0.96 -1.59; Mo(s) -1.73 -0.62 -0.66; Si(s) 2.27 0.79 0.10; Si(s) -1.86 1.90 0.17; Si(s) -0.23 -2.67 0.17"}, "run_times": ["a search for a fragment's poses with the learned potential PET-MAD (137 atoms): 1,584 s on 16 vCPUs (AMD EPYC).", "relaxations with a learned potential, and not DFT (137 atoms): 29 s on one shared H100.", "rev-vdW-DF2 relaxation of a slab, 5 runs (108 to 137 atoms): 55 to 4,667 s each on 16 vCPUs (AMD EPYC, Intel Xeon).", "rev-vdW-DF2 single point on a slab, with a search for lower electronic states, 3 runs (108 to 137 atoms): 33 to 332 s each on 16 vCPUs (AMD EPYC).", "r²SCAN+rVV10 single point on a slab, with a search for lower electronic states, 2 runs (108 to 137 atoms): 122 to 206 s each on 16 vCPUs (AMD EPYC).", "optB88-vdW single point on a slab, with a search for lower electronic states, 2 runs (108 to 137 atoms): 48 to 204 s each on 16 vCPUs (AMD EPYC, Intel Xeon).", "RPBE single point on a slab, with a search for lower electronic states, 2 runs (108 to 137 atoms): 31 to 106 s each on 16 vCPUs (AMD EPYC, Intel Xeon).", "rev-vdW-DF2 force constants of an adsorbate by finite differences in the DFT code, 5 runs (137 atoms): 1,233 to 4,266 s each on 16 vCPUs (AMD EPYC, Intel Xeon)."]}